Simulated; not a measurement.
{"formula": "YRh", "space_group": "Pm-3m", "property": "relaxed structure and ground state", "method": {"name": "LDA", "program": "dft", "in_general": "The crystal is relaxed with density functional theory in a plane-wave PAW code, using LDA, the local density approximation, with spin. DFT starts from a learned potential's guess (PET-MAD or PET-OMat) where that lies near the starting structure, and from the starting structure too where the guess goes far. A few collinear magnetic orders are tried wherever a moment survives, and the relaxation keeps the starting symmetry unless such an order lowers it. All this is at 0 K, for perfectly ordered crystals, without zero-point energy, spin–orbit coupling, a Hubbard U or long-range dispersion forces.", "caveats": ["Its PAW files were made for PBE, and in tests two programs' LDA formation energies typically differed by 0.01 eV per atom, and by 0.02 in oxides."]}, "values": {"volume_Å3_per_atom": 18.81, "density_g_per_cm3": 8.47, "formation_energy_eV_per_atom": -0.828, "band_gap_eV": 0.0, "magnetic_order": "none"}, "structure": {"cell": {"a": 3.351}, "sites": [["Y", "1a", 0, 0, 0], ["Rh", "1b", 0.5, 0.5, 0.5]], "relaxed_in": "LDA", "starting_structure": "a measured one from the Crystallography Open Database", "before_relaxation": {"space_group": "Pm-3m", "cell": {"a": 3.407}, "sites": [["Y", "1a", 0, 0, 0], ["Rh", "1b", 0.5, 0.5, 0.5]]}}, "measured": ["Measured at an unlisted temperature: a = 3.407 Å (Dwight et al., Acta Crystallographica 18, 835, 1965; COD 2310893). The relaxed volume is 4.8% smaller."], "notes_on_the_results": {"notes": ["Relaxed YRh: space group Pm-3m, 2 atoms in the primitive cell, 18.81 Å³ per atom, 8.47 g/cm³", "Neighbours: Y has 8 Rh at 2.90 Å and 6 Y at 3.35 Å. Rh has 8 Y at 2.90 Å and 6 Rh at 3.35 Å.", "Formation energy: −0.828 eV per atom, from hcp Y (space group P6_3/mmc) and fcc Rh (space group Fm-3m).", "Magnetism: no moments. No lower state came from starting with parallel spins.", "Band gap (LDA): none, so it is a metal. The density of states at the Fermi level, averaged over about 0.1 eV, is 0.47 per eV per atom."]}, "run_times": {"this_calculation": ["LDA single point, 4 runs (2 atoms): from 2 s (256 k-points, spin-polarised) to 4 s (1,458 k-points, spin-polarised, light settings) on 4 vCPUs, summing to 12 s.", "LDA relaxation, 2 runs (2 atoms): 3 s (2,916 k-points, 4 steps) and 6 s (5,488 k-points, 2 steps) on 4 vCPUs.", "LDA single point with band energies (2 atoms, 1,372 k-points, bands at 204 k-points): 3 s on 4 vCPUs (AMD EPYC).", "Together these used 96 vCPU-seconds."]}}